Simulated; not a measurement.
{"formula": "LiNpSb2O8", "space_group": "Cmmm", "property": "Mössbauer parameters", "of": {"nucleus": "121Sb"}, "method": {"name": "r²SCAN", "program": "dft", "known_error": "In our tests its isomer shifts missed 16 measured ones by 0.5 mm/s on average, and its quadrupole couplings missed 83 measured ones of various elements, three of them Sb's, by 10% in the median."}, "notes": ["The parameters are for atoms at rest. Velocities are for the γ ray of 37.13 keV. They are calculated without the U, on the structure and in the magnetic order that r²SCAN+U gave. The coupling is eQVzz, for the ground level's tabulated quadrupole moment Q of −543 mb (Stone, IAEA, INDC(NDS)-0833, 2021).", "The hyperfine field rests on the calculated magnetic order, leaves out its orbital and dipolar parts, and isn't given as a value. At Sb in Pd₂MnSb it was 15% too large (Phys. Rev. C 13, OSTI 7362589).", "The isomer shift is against InSb, from the density at the nucleus by a straight line that is fitted to the measured shifts of 16 sites. In our tests that line put InSb itself at +0.47 mm/s, and not at zero. How well it ranks similar crystals hasn't been tested.", "Spin–orbit coupling is left out, which can move the gradients at and beside Np and Sb. In our tests it moved some heavy elements' by next to nothing, and Bi's in Bi₂Se₃ by over half.", "The gradients are those of the magnetic state, whose order, uneven filling of the orbitals or slight distortion can give a site a gradient or an asymmetry that the structure's symmetry forbids.", "The remaining notes are on the crystal's structure and ground state.", "The ground state's moments on neptunium are the spins alone, without the orbital moments that spin–orbit coupling brings. The real moments on neptunium, and their order, may be quite different, or they may vanish.", "r²SCAN+U can choose the wrong magnetic order, or give one to a crystal that really has none."], "caution": "The crystal's structure or ground state is in some doubt; see the notes after the results.", "values": {"sites": {"Sb": {"isomer_shift_mm_per_s": 7.8, "quadrupole_coupling_mm_per_s": -3.02, "Vzz_1e21_V_per_m2": 6.88, "asymmetry": 0.55, "Vzz_axis": "along b", "contact_hyperfine_field_T": null}}}, "structure": {"cell": {"a": 6.787, "b": 7.252, "c": 6.127}, "sites": [["Li", "2a", 0, 0, 0], ["Np", "2d", 0, 0, 0.5], ["Sb", "4l", 0, 0.5, 0.2425], ["O", "4i", 0, 0.3191, 0], ["O", "4j", 0, 0.3221, 0.5], ["O", "8o", 0.2078, 0, 0.2552]], "relaxed_in": "r²SCAN+U (U = 1 eV on Np)", "starting_structure": "a calculated one from the Alexandria database"}, "ground_state": {"method": "r²SCAN+U", "program": "dft", "energy_above_hull_meV_per_atom": 50, "magnetic_order": "antiferromagnetic"}, "notes_on_the_results": {"notes": ["At Sb the calculation gives a contact hyperfine field of size 1.1 T.", "By Löwdin's projections, Sb's valence shell holds 1.00 s and 1.74 p electrons, of which the p orbital along the axis of Vzz holds 0.56 electrons, and the two across it 0.59 each on average. These counts move charge from anions to cations, so they compare only between sites with like neighbours, and to about 0.03 electron. In our tests an imbalance of under 0.2 electron followed the gradient poorly. In a few test crystals an s electron was worth about −19 mm/s of shift, and a p electron +1.", "The remaining notes are on the crystal's structure and ground state.", "The electrons with a U may settle in several states, and this is the lowest that a search found in this cell."]}, "run_times": {"this_property": ["r²SCAN single point (24 atoms, 32 k-points, spin-polarised): 59 s on 4 vCPUs (Intel Xeon).", "r²SCAN single point, 2 runs (24 atoms, 135 k-points, spin-polarised): 28 to 36 s each on 16 vCPUs (Intel Xeon).", "r²SCAN single point with electric field gradients (24 atoms, 135 k-points, spin-polarised): 24 s on 16 vCPUs (Intel Xeon).", "Together these used 27 vCPU-minutes."]}}